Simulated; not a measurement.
{"formula": "PbTe", "space_group": "Fm-3m", "property": "point defect", "of": {"defect": "Co on Pb's site"}, "method": {"name": "r²SCAN+rVV10 supercell at one k-point, searched from several starting structures in PBEsol, corrected for its size, and set against HSE06's band edges", "program": "VASP 6.6.1, with our DFT code for the band edges and the permittivity, and pydefect 0.10.1 for the correction", "known_error": "Twenty-nine levels of Ti to Cu, nearly all in tetrahedral semiconductors, were 0.2 eV from measured ones on average, but both in gaps of over 3.5 eV were 0.8 too high; formation energies were 0.5 eV off for Schottky and Frenkel pairs, nearly all in halides, and a like calculation of neutral oxygen vacancies was 0.8 eV off."}, "notes": ["Charges from +3 to −1 were calculated, in a supercell of 54 atoms whose images lie 13.8 Å apart. There, at one mean-value k-point, away from Γ, VASP relaxed 24 defect structures with PBEsol, and then, with r²SCAN+rVV10, the best at each charge that the defect held. A relaxation stops, often at its first step in the second functional, once it is predicted to gain under 4 meV more in the first or 8 meV in the second, and that gain is counted. One that runs out of steps may have up to 50 meV left. The size correction (after Kumagai and Oba) uses a static permittivity of over 200.", "Where Co has a partly filled d or f shell, its levels are less sure, since r²SCAN misplaces such a shell.", "The remaining notes are on the crystal's structure and ground state.", "The ground state's two gaps alone don't show whether spin–orbit coupling has inverted the bands.", "Without spin–orbit coupling, the gap in r²SCAN+rVV10 of a compound of Pb, Bi or Po can be far wider than the real one, as it is in PbTe and Bi₂Te₃.", "With spin–orbit coupling a gap in r²SCAN+rVV10 is usually too narrow, unless the bands are inverted, so it needn't be nearer the real one than the gap without."], "caution": "Some of these results are doubtful; see the notes after them.", "values": {"stable_charges": null, "transition_levels": null, "formation_energy_with_fermi_level_at_valence_band_top_eV": null, "formation_energy_with_fermi_level_in_mid_gap_eV": null}, "structure": {"cell": {"a": 6.49}, "sites": [["Pb", "4a", 0, 0, 0], ["Te", "4b", 0.5, 0.5, 0.5]], "relaxed_in": "r²SCAN+rVV10", "starting_structure": "a calculated one from the Materials Project"}, "ground_state": {"method": "r²SCAN+rVV10", "program": "our DFT code", "energy_above_hull_meV_per_atom": 0, "magnetic_order": "none"}, "notes_on_the_results": {"notes": ["The band edges are HSE06's, by our DFT code, 1.1 eV apart. Aligned by the mean electrostatic potential, HSE06's valence-band top lies 0.13 eV below r²SCAN+rVV10's, and its conduction-band bottom 0.01 eV above r²SCAN+rVV10's, whose gap is 1.02 eV with the supercell's settings. These values leave out spin–orbit coupling, which narrows the ground state's gap by 0.93 eV. Unless it is said below, a deep level stays put while those edges move, so its depth changes by that edge's shift.", "The defect's levels aren't settled, since at a charge of +2 a run didn't finish or didn't settle.", "The study goes on without counting those runs of the defect, so none of the numbers below is settled. That leaves no calculated state at a charge of +2, though one there may be stable. It may lie far lower, so any formation energy below may be far too high, and any charge beyond those that were calculated is a guess. As the Fermi level rises through the gap, the defect's charge goes from 0 to −1. (0/−1) lies 0.82 eV above the valence-band top and 0.33 eV below the conduction-band bottom.", "At a charge of 0, with three unpaired electrons and 89% of the atoms' spin on one Co, it has 4 Te at 2.66 to 2.68 Å, where Pb had 6 Te at 3.25 Å (of which 2 Te are now 3.91 Å away), and lies 0.7 Å off the site, and 2 Te atoms have moved 0.7 Å towards the defect's site. At a charge of −1, with two unpaired electrons and 97% of the atoms' spin on one Co, it has 4 Te at 2.70 to 2.77 Å, where Pb had 6 Te at 3.25 Å (of which 2 Te are now 3.81 Å away), and lies 0.6 Å off the site, and one Te atom has moved 0.7 Å towards the defect's site.", "Formation energy, not settled: 1.10 eV with the Fermi level in mid-gap (1.10 eV at the valence-band top and 0.77 eV at the conduction-band bottom), under the conditions of growth that favour the defect most, with chemical potentials, counted from the elements at 0 K, of 0.00 eV for Co and −0.69 eV for Pb, in equilibrium with elemental Co and solid CoTe₂ from the Materials Project.", "At a charge of −1 the defect can capture a hole from the valence-band top, which frees 0.82 eV. Its luminescence isn't settled, since its levels aren't, so these numbers are only for information. The atoms then move, by 6.0 amu^½ Å in mass-weighted distance, and give 0.15 eV to phonons, so the emission peaks at 0.67 eV. Of that relaxation, 0.08 eV is the correction for the cell's size, mostly for the ions' polarisation beyond it. The motion and its forces are only those within the cell. They relax too little within the cell for the phonons' energy to be told from noise, but by a classical estimate the band is 0.20 eV wide at half its height at 300 K. As it came, that energy is 9 meV, for a Huang–Rhys factor of 15.4, which is only for information. The two states' parabolas cross 0.77 eV up, which is the classical barrier to capture without light. Any error in HSE06's gap passes into these energies.", "Places off the site weren't searched at a charge of +1, and so small an ion may lie lower at one. Only the nearest neighbours are listed, so longer bonds may be left out.", "The remaining notes are on the crystal's structure and ground state.", "The crystal's relaxation began in space group Pnma with 8 atoms in the primitive cell, and ended within 0.03 Å of the higher symmetry of space group Fm-3m."]}, "run_times": {"this_property": ["Our DFT code, r²SCAN single point, 2 runs (2 atoms): 5 s (5×5×5 k-mesh) and 5 s (8×8×8 k-mesh) on 4 vCPUs (AMD EPYC).", "Our DFT code, r²SCAN single point with band energies, 3 runs (2 atoms): from 5 s (7×7×7 k-mesh, bands at 4 k-points) to 6 s (5×5×5 k-mesh, bands at 13 k-points) on 4 vCPUs (AMD EPYC), summing to 17 s.", "Our DFT code, HSE06 single point with band energies (2 atoms, 6×6×6 k-mesh, bands at 1 k-point): 8 s on 16 vCPUs (AMD EPYC).", "Our DFT code, r²SCAN DFPT Γ-point phonons, permittivity and Born charges with their ground state (2 atoms, 7×7×7 k-mesh, 11×11×11 k-mesh for the density and further k-points of its own for the field's response): 56 s on 4 vCPUs (AMD EPYC).", "Our DFT code, r²SCAN DFPT Γ-point phonons with their ground state (2 atoms, 11×11×11 k-mesh): 16 s on 4 vCPUs (AMD EPYC).", "pydefect, finite-size charge corrections, 29 runs: 1 to 3 s each on 4 vCPUs, summing to 57 s.", "Its runs, timed or not, include those on the perfect crystal, and any on an element, but not those behind its hull of competing phases."]}}